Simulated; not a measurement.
{"formula": "BiGa2S4", "space_group": "P4/nnc", "property": "Seebeck coefficient against doping and temperature", "of": {"carriers": "electrons"}, "method": {"name": "Boltzmann equation at a constant relaxation time, on r²SCAN's bands with spin–orbit coupling", "program": "The DFT code and BoltzTraP2 26.3.1", "known_error": "In our only tests with gaps over 1 eV in r²SCAN, on three oxides and TiCoSb, whose gaps reach 2.2 eV, it fell short of all 14 measured coefficients, typically by a third. Our checks add no k-points between the lines that a note describes, so a value can occasionally be off by several times what they show, above all where many bands cross near an edge, as in a supercell."}, "notes": ["Each mass is that of one parabolic band with as many electrons and the same conductivity or Seebeck coefficient.", "The values without an axis are for grains of all orientations side by side.", "While one sign of carrier conducts, the coefficient depends on how the relaxation time changes with energy, and not on its length. The second set of values has scattering in proportion to the density of states, which in doped crystals missed measurements by more, nearly always falling short, and sometimes had the wrong sign.", "The highest power factor is sought among the dopings of 10¹⁷ to 10²¹ per cm³ that give the coefficient the carriers' own sign, and leave the Fermi level within 0.5 eV of the gap.", "Doping only moves the Fermi level in the static crystal's bands, which is crude at 10²¹ per cm³. Phonon drag and polarons are left out, and whether the crystal can be so doped or so heated isn't calculated.", "The remaining notes are on the crystal's structure and ground state.", "Without spin–orbit coupling, the gap in r²SCAN of a compound of Pb, Bi or Po can be far wider than the real one, as it is in PbTe and Bi₂Te₃.", "With spin–orbit coupling a gap in r²SCAN is usually too narrow, so it needn't be nearer the real one than the gap without."], "values": {"net_doping_per_cm3": [1e+18, 1e+19, 1e+20, 1e+21], "seebeck_coefficient_microvolt_per_K": {"300 K": [-668, -469, -270, -62], "600 K": [-700, -502, -302, -92], "900 K": [-715, -517, -317, -106]}, "seebeck_coefficient_with_scattering_by_density_of_states_microvolt_per_K": {"300 K": [-663, -464, -264, -40], "600 K": [-687, -488, -288, -72], "900 K": [-702, -503, -304, -90]}, "seebeck_coefficient_by_axis_microvolt_per_K": {"a": {"300 K": [-672, -473, -274, -60], "600 K": [-700, -502, -302, -89], "900 K": [-714, -515, -315, -103]}, "c": {"300 K": [-661, -462, -262, -64], "600 K": [-701, -502, -303, -98], "900 K": [-718, -519, -320, -110]}}, "conductivity_over_relaxation_time_1e18_per_ohm_m_s": {"300 K": [0.0072, 0.072, 0.71, 5.7], "600 K": [0.005, 0.05, 0.49, 3.8], "900 K": [0.0035, 0.035, 0.34, 2.7]}, "conductivity_over_relaxation_time_by_axis_1e18_per_ohm_m_s": {"a": {"300 K": [0.0069, 0.069, 0.68, 5.8], "600 K": [0.0049, 0.049, 0.48, 3.7], "900 K": [0.0034, 0.034, 0.33, 2.6]}, "c": {"300 K": [0.0077, 0.077, 0.76, 5.6], "600 K": [0.0053, 0.053, 0.52, 4.0], "900 K": [0.0037, 0.037, 0.36, 2.9]}}, "undoped_seebeck_coefficient_microvolt_per_K": {"900 K": 364}, "undoped_seebeck_coefficient_with_scattering_by_density_of_states_microvolt_per_K": {"900 K": 175}, "undoped_seebeck_coefficient_by_axis_microvolt_per_K": {"a": {"900 K": 396}, "c": {"900 K": 298}}, "undoped_conductivity_over_relaxation_time_1e18_per_ohm_m_s": {"900 K": 2.4e-05}, "undoped_conductivity_over_relaxation_time_by_axis_1e18_per_ohm_m_s": {"a": {"900 K": 2.4e-05}, "c": {"900 K": 2.3e-05}}, "undoped_carriers_of_each_sign_per_cm3": {"900 K": 2500000000000000.0}, "fermi_level_above_the_conduction_band_bottom_eV": {"300 K": [-0.15, -0.09, -0.03, 0.06], "600 K": [-0.34, -0.23, -0.1, 0.04], "900 K": [-0.55, -0.38, -0.2, 0.01]}, "conductivity_mass_in_electron_masses": {"300 K": [3.9, 3.9, 4.0, 4.9], "600 K": [5.6, 5.6, 5.7, 7.4], "900 K": [8.0, 8.0, 8.2, 11]}, "seebeck_mass_in_electron_masses": {"300 K": [3.9, 3.8, 3.7, 2.1], "600 K": [2.5, 2.5, 2.4, 1.6], "900 K": [1.9, 1.9, 1.8, 1.3]}, "highest_power_factor_over_relaxation_time_1e10_W_per_m_K2_s": {"300 K": 6.2, "600 K": 5.9, "900 K": 4.8}, "doping_at_that_power_factor_per_cm3": {"300 K": 3e+20, "600 K": 3e+20, "900 K": 4e+20}, "seebeck_coefficient_at_that_power_factor_microvolt_per_K": {"300 K": -185, "600 K": -200, "900 K": -201}, "gap_of_these_bands_eV": 2.05}, "structure": {"origin_choice": 2, "cell": {"a": 7.594, "c": 12.113}, "sites": [["Bi", "4e", 0.25, 0.25, 0.1201], ["Ga", "4c", 0.25, 0.75, 0.75], ["Ga", "4d", 0.25, 0.75, 0], ["S", "16k", 0.0891, 0.5903, 0.6252]], "relaxed_in": "r²SCAN", "starting_structure": "a calculated one from the Materials Project"}, "ground_state": {"method": "r²SCAN", "program": "dft", "energy_above_hull_meV_per_atom": 0, "magnetic_order": "none"}, "notes_on_the_results": {"notes": ["The bands have a gap of 2.05 eV, against a gap of 2.89 eV without spin–orbit coupling.", "The sums count the calculated bands' states within 1.2 eV of the band edges, with BoltzTraP2's limit on the Fermi function's argument (fd._FD_XMAX) set to 60. For the second set, our script finds the mean squared velocity at each energy in bins of 0.005 meV, on up to eight randomly shifted k-meshes.", "BoltzTraP2 interpolated the bands from 119 k-points that symmetry leaves distinct, and misses further points near the edges by about 1 meV. The crystal's lattice planes lie up to 12.1 Å apart, so each k-point near a band edge was put on a line of 12 across the zone, at right angles to those planes. As a check, the sums were repeated with lines of half as many, and with a Fourier series that is smoother from one line to the next, each time with other random shifts. That changes the given tables of Seebeck coefficients and conductivities by 4% or less, with a coefficient's size taken as at least 86 μV/K and at most 500.", "The undoped values hang on the gap, and the coefficient above all on the assumption that electrons and holes have the same relaxation time. At 900 K they hold only for a perfect crystal, since a real one's defects can outnumber so few carriers. At 300 and 600 K so few carriers cross the gap that they aren't given."]}, "run_times": {"this_property": ["r²SCAN+SOC single point with band energies, 2 runs (28 atoms, 18 k-points): 18 s (bands at 12 k-points) and 91 s (bands at 77 k-points) on 16 vCPUs (AMD EPYC).", "r²SCAN+SOC single point with band energies (28 atoms, 18 k-points, bands at 68 k-points): 69 s on 16 vCPUs (Intel Xeon).", "BoltzTraP2, band interpolation and Boltzmann transport, 3 runs (28 atoms, 24 bands): from 7 s (68 irreducible k-points) to 10 s (119 irreducible k-points) on 4 vCPUs (AMD EPYC), summing to 25 s.", "Together these used 49 vCPU-minutes."]}}